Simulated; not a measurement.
{"formula": "KBiTeO6", "space_group": "P312", "property": "electric field gradients and quadrupole couplings", "method": {"name": "r²SCAN", "program": "dft", "known_error": "In our tests on 74 crystals, 83 quadrupole couplings of various elements lay typically 10% from the measured ones, and within 25% four times in five, though small ones can be far off."}, "notes": ["The gradients are for atoms at rest. Vzz is the tensor's principal value of largest size. A coupling is the size of eQVzz/h, for the isotope's tabulated quadrupole moment Q (Stone, IAEA, INDC(NDS)-0833, 2021, and for Bi arXiv:2503.19488). The gradients are calculated with harder PAW data than usual, which can change the gradients at elements other than Bi by about a tenth.", "Spin–orbit coupling is left out, which can move the gradients at and beside Bi and Te. In our tests it moved some heavy elements' by next to nothing, and Bi's in Bi₂Se₃ by over half.", "The remaining notes are on the crystal's structure and ground state.", "The gap in r²SCAN is typically 20 to 30% too narrow, by our tests."], "caution": "Some of these results are doubtful; see the notes after them.", "values": {"sites": {"K": {"Vzz_1e21_V_per_m2": -1.54, "asymmetry": 0.0, "isotope": "39K", "quadrupole_coupling_size_MHz": 2.25, "highest_NQR_line_MHz": 1.12}, "Bi": {"Vzz_1e21_V_per_m2": 16.8, "asymmetry": 0.0, "Vzz_axis": "along c", "isotope": "209Bi", "quadrupole_coupling_size_MHz": 172, "highest_NQR_line_MHz": 28.6}, "Te": {"Vzz_1e21_V_per_m2": 3.11, "asymmetry": 0.0}, "O": {"Vzz_1e21_V_per_m2": 11.2, "asymmetry": 0.99, "isotope": "17O", "quadrupole_coupling_size_MHz": 6.91, "highest_NQR_line_MHz": 1.83}}}, "structure": {"cell": {"a": 5.412, "c": 5.936}, "sites": [["K", "1a", 0, 0, 0], ["Bi", "1d", "1/3", "2/3", 0.5], ["Te", "1f", "2/3", "1/3", 0.5], ["O", "6l", 0.3929, 0.0235, 0.6893]], "relaxed_in": "r²SCAN", "starting_structure": "a calculated one from the Alexandria database"}, "ground_state": {"method": "r²SCAN", "program": "dft", "energy_above_hull_meV_per_atom": 40, "magnetic_order": "none"}, "notes_on_the_results": {"notes": ["By Löwdin's projections, Bi's p orbital along the axis of Vzz holds 0.53 electrons, and the two across it 0.56 each on average. These counts move charge from anions to cations, so they compare only between sites with like neighbours, and to about 0.03 electron. In our tests an imbalance of under 0.2 electron followed the gradient poorly.", "Where the asymmetry is near 1, Vzz's sign and axis say little."]}, "run_times": {"this_property": ["r²SCAN single point with electric field gradients (9 atoms, 7×7×7 k-mesh, 800 eV cutoff): 38 s on 4 vCPUs (Intel Xeon).", "r²SCAN single point (9 atoms, 7×7×7 k-mesh): 18 s on 4 vCPUs (Intel Xeon).", "Together these used 3.7 vCPU-minutes."]}}